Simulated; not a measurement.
{"formula": "Rh7PtGa4", "space_group": "P-1", "property": "relaxed structure and formation energy", "method": {"name": "r²SCAN", "program": "dft", "known_error": "On alloys and other crystals with few anions or none in our tests, it missed measured formation enthalpies by 0.05 eV per atom and volumes by 1.5% on average. Its competing phases and elements may have used any of our builds. Put on one zero, their energies agreed within 0.13 meV per atom in nine of ten, but about one magnetic run in fifty ended in another state."}, "notes": ["A learned potential took the relaxation's first steps, and DFT finished it. No distortion of lower symmetry was looked for, except any that an order of spins or orbitals brings, so the crystal may be unstable against one.", "The values with spin–orbit coupling rest on a further run, with no atom moved. All the others leave it out.", "The hull is built from a list of measured and predicted phases of these elements, in the same method. Most of those were relaxed by a learned potential and then loosely by DFT, which in a few left the potential's cell as it was.", "In our tests the cohesive energies of 22 transition metals missed by 0.4 eV per atom on average, and a compound carries its elements' errors in proportion.", "The states at the Fermi level are averaged over about 0.1 eV.", "A label such as Rh1 counts that element's sites, in the structure's order.", "The formation energy is relative to fcc Rh, fcc Pt and α-Ga.", "Our list of phases has no other structure of this formula, so none was compared."], "values": {"formation_energy_eV_per_atom": -0.414, "energy_above_hull_meV_per_atom": 88, "cohesive_energy_eV_per_atom": 5.01, "band_gap_eV": 0.0, "states_at_fermi_level_per_eV_per_atom": 0.7, "unenhanced_sommerfeld_coefficient_mJ_per_K2_per_mol_of_atoms": 1.64, "density_g_per_cm3": 11.81, "volume_Å3_per_atom": 14.0, "magnetic_order": "none", "formation_energy_with_spin_orbit_eV_per_atom": -0.412, "band_gap_with_spin_orbit_eV": 0.0, "states_at_fermi_level_with_spin_orbit_per_eV_per_atom": 0.7, "dimensions_of_bonding": 3, "is_polar": false, "nearest_neighbours_Å": {"Rh–Ga": 2.48, "Pt–Ga": 2.55}, "neighbours": {"Rh1": "4 Ga (2 at 2.61 and 2 at 2.69 Å), 6 Rh (2 at 2.66, 2 at 2.70 and 2 at 2.78 Å) and 2 Pt at 2.67 Å [cuboctahedron]", "Rh2": "6 Ga at 2.48 to 2.69 Å, 6 Rh at 2.78 to 3.00 Å and 1 Pt at 2.87 Å", "Rh3": "5 Ga at 2.59 to 2.69 Å, 6 Rh at 2.64 to 2.88 Å and 1 Pt at 2.79 Å [anticuboctahedron]", "Rh4": "3 Ga (1 at 2.58, 1 at 2.60 and 1 at 2.69 Å), 7 Rh at 2.61 to 2.93 Å and 2 Pt at 2.69 and 2.73 Å [cuboctahedron]", "Pt": "2 Ga at 2.55 Å and 10 Rh at 2.67 to 2.87 Å [cuboctahedron]", "Ga1": "9 Rh at 2.59 to 2.69 Å and 2 Ga at 2.82 and 2.91 Å", "Ga2": "7 Rh at 2.48 to 2.69 Å, 1 Pt at 2.55 Å and 3 Ga (1 at 2.82, 1 at 2.83 and 1 at 2.91 Å)"}, "lowest_mixture_of_other_formulas": [{"formula": "Rh2Ga", "space_group": "Pnma", "share_of_atoms": 0.5, "formation_energy_eV_per_atom": -0.487, "structure_is_from": "Alexandria"}, {"formula": "Rh3PtGa2", "space_group": "Pmc2_1", "share_of_atoms": 0.5, "formation_energy_eV_per_atom": -0.518, "structure_is_from": "Alexandria"}], "energy_above_that_mixture_meV_per_atom": 88}, "structure": {"cell": {"a": 4.752, "b": 5.346, "c": 7.158, "alpha": 72.12, "beta": 76.55, "gamma": 89.39}, "sites": [["Rh", "1a", 0, 0, 0], ["Rh", "2i", 0.2026, 0.3764, 0.3641], ["Rh", "2i", 0.287, 0.9107, 0.6636], ["Rh", "2i", 0.4924, 0.7431, 0.0018], ["Pt", "1c", 0, 0.5, 0], ["Ga", "2i", 0.2166, 0.8954, 0.3173], ["Ga", "2i", 0.2907, 0.4034, 0.6859]], "relaxed_in": "r²SCAN", "before_relaxation": {"source": "a calculated one from the Alexandria database", "space_group": "P-1", "cell": {"a": 4.811, "b": 5.393, "c": 7.233, "alpha": 71.92, "beta": 76.67, "gamma": 89.41}, "sites": [["Rh", "1a", 0, 0, 0], ["Rh", "2i", 0.2016, 0.376, 0.3642], ["Rh", "2i", 0.2864, 0.9107, 0.6636], ["Rh", "2i", 0.492, 0.7431, 0.0022], ["Pt", "1c", 0, 0.5, 0], ["Ga", "2i", 0.2167, 0.8962, 0.3169], ["Ga", "2i", 0.2909, 0.4045, 0.6859]]}}, "notes_on_the_results": {"notes": ["No lower state came from starting with parallel or opposed spins."]}, "run_times": {"relaxation_and_ground_state": ["The learned potential PET-MAD, first guess at the structure, which DFT may not use (12 atoms): 10 s on 4 vCPUs (AMD EPYC).", "r²SCAN single point (12 atoms, 72 k-points, spin-polarised): 69 s on 4 vCPUs (Intel Xeon).", "r²SCAN single point, 13 runs (12 atoms): from 17 s (216 k-points, light settings) to 45 s (630 k-points) on 16 vCPUs (Intel Xeon), summing to 6.2 min.", "r²SCAN relaxation, 2 runs (12 atoms): 41 s (240 k-points, 6 steps) and 53 s (630 k-points, 4 steps) on 16 vCPUs (Intel Xeon).", "r²SCAN single point with band energies (12 atoms, 280 k-points, bands at 682 k-points): 48 s on 16 vCPUs (Intel Xeon).", "r²SCAN single point with density of states (12 atoms, 128 k-points, 1,024-point k-mesh for the density of states): 29 s on 16 vCPUs (Intel Xeon).", "r²SCAN+SOC single point with density of states (12 atoms, 128 k-points, 1,024-point k-mesh for the density of states): 3.2 min on 16 vCPUs (Intel Xeon).", "Together these used 3.4 vCPU-hours."]}}